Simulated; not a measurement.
{"formula": "Ba2MgBi3", "space_group": "Pnma", "property": "orbital make-up of the electronic states", "method": {"name": "r²SCAN+rVV10, with Löwdin's projections of the states", "program": "our DFT code", "known_error": "In our tests on 61 crystals, our DFT code and VASP agreed within 0.05 eV on a centre and 1 point on a share nine times in ten, but another choice of orbitals often changes a share by 10 to 60% of itself, and typically moves a centre by 0.1 eV, or by 0.3 for an early metal's d and 0.7 for a metal's p."}, "notes": ["Our DFT code projects the states on free atoms' orbitals, made orthogonal by Löwdin's method, and our own script averages over energy, so counts and shares are approximate.", "A shell's centre is the mean energy of the middle 80% of its filled states, over all its element's atoms, and its marks are the means around their 10% and 90% points. Its count includes its share of the bonds, so a formally empty shell has one too.", "Energies are from the Fermi level, and states are counted down to −17 eV. A shell may have gaps between its marks, so its centre is a mean and needn't be a level. Weight in a distant band can pull a mark far out, and the centre too.", "Densities of states are of both spins, and are converged to about 5%, except beside narrow peaks and in dips. Those at the Fermi level are averaged over about 0.1 eV, so beside a steep edge they take in its tail.", "The rest of the states lies in shells that aren't named, such as most elements' outer s, or in no orbital, as between the atoms. Most metals' empty p shells aren't projected on, so their neighbours' counts and shares take in part of that weight.", "The empty d shell of Ba is projected on for the shares, and not for the counts.", "The d shell of Ba is wide enough to take in part of the neighbours' states, so its weight at the Fermi level can be too high.", "These states are calculated without spin–orbit coupling, which would split Ba 5p and Bi 6p."], "structure": {"cell": {"a": 8.451, "b": 5.055, "c": 20.567}, "sites": [["Ba", "4c", 0.14, 0.25, 0.0825], ["Ba", "4c", 0.1521, 0.25, 0.2916], ["Mg", "4c", 0.4453, 0.25, 0.9421], ["Bi", "4c", 0.0603, 0.25, 0.8193], ["Bi", "4c", 0.1464, 0.25, 0.6785], ["Bi", "4c", 0.227, 0.25, 0.47]], "relaxed_in": "r²SCAN+rVV10", "starting_structure": "a calculated one from the Alexandria database"}, "values": {"filled_shells": {"Ba 5p": {"electrons_per_atom": 6.0, "centre_eV": -13.85, "lower_mark_eV": -14.1, "upper_mark_eV": -13.4}, "Bi 6s": {"electrons_per_atom": 1.8, "centre_eV": -10.43, "lower_mark_eV": -11.7, "upper_mark_eV": -8.5}, "Bi 6p": {"electrons_per_atom": 4.3, "centre_eV": -1.92, "lower_mark_eV": -3.9, "upper_mark_eV": -0.6}}, "states_at_the_fermi_level_per_eV_per_atom": 0.34, "mean_states_per_eV_per_atom_in_ranges_from_the_fermi_level": {"−1.5 to 0 eV": 0.63, "−0.3 to 0 eV": 0.48, "0 to 0.3 eV": 0.23, "0 to 1.5 eV": 0.34}, "shares_at_the_fermi_level_percent": {"Bi 6p": 70, "Ba 5d": 20, "Bi 6s": 2, "the rest": 7}, "states_at_the_fermi_level_per_eV_per_atom_of_its_element": {"Ba 5d": 0.2, "Bi 6s": 0.017, "Bi 6p": 0.48}}, "ground_state": {"method": "r²SCAN+rVV10", "program": "our DFT code", "energy_above_hull_meV_per_atom": 52, "magnetic_order": "none"}, "notes_on_the_results": {"notes": ["Within 1.5 eV of the Fermi level the density of states, per eV and atom and averaged over about 0.1 eV, is highest (1.08) at −1.20 eV. It stays above half of that from −2.88 to −0.78 eV, which reaches beyond those 1.5 eV. Within 1.5 eV of the Fermi level it is lowest (0.14) at +0.40 eV."]}, "run_times": {"this_property": ["Our DFT code, r²SCAN+rVV10 single point with density of states, 2 runs (24 atoms, 105 k-points, 416-point k-mesh for the density of states): 4.4 to 4.5 min each on 16 vCPUs (Intel Xeon).", "Of these, the runs added for the analysis of the shells (methods run: r²SCAN+rVV10) used 72 vCPU-minutes.", "Of these, the runs added for the analysis of the Fermi level (methods run: r²SCAN+rVV10) used 71 vCPU-minutes.", "A calculation may also rest on runs that weren't added for it."]}}